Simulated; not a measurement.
{"formula": "Na3ThPu2Se6", "space_group": "C2/m", "property": "band gap", "method": {"name": "HSE06, without phonons or spin–orbit coupling", "program": "dft", "known_error": "We have no test on such magnets, and in our tests on four magnetic dioxides of actinides HSE06 missed the measured gap by 0.3 eV on average."}, "notes": ["HSE06 with spin–orbit coupling isn't set up here for magnets.", "Spin–orbit coupling, which is left out, splits a partly filled f shell, and may change this gap markedly.", "Coordinates of k are in the reciprocal axes of the conventional cell.", "The remaining notes are on the crystal's structure and ground state.", "A partly filled 5f shell has several states in r²SCAN, and a calculation can end in one that is up to 0.1 eV per atom above the lowest, with another gap and another ranking of the magnetic orders. In our tests, r²SCAN's volumes for metals with moments on plutonium ran from 6% too small to 10% too large.", "The ground state's moments on plutonium are the spins alone, without the orbital moments that spin–orbit coupling brings. The real moments on plutonium, and their order, may be quite different, and in many such metals they vanish.", "r²SCAN+rVV10 can give a metal moments that are too large, or that the real one lacks, and can choose the wrong order."], "caution": "Some of these results are doubtful; see the notes after them.", "values": {"band_gap_eV": 0.37, "gap_type": "direct", "valence_top_at": "zone-boundary point k = (0.5, 0.5, −0.5)", "conduction_bottom_at": "zone-boundary point k = (0.5, 0.5, −0.5)", "least_direct_gap_eV": 0.37, "band_gap_with_spin_orbit_eV": null}, "structure": {"cell": {"a": 7.348, "b": 12.794, "c": 7.272, "beta": 109.82}, "sites": [["Na", "2a", 0, 0, 0], ["Na", "4g", 0, 0.3314, 0], ["Th", "2d", 0, 0.5, 0.5], ["Pu", "4h", 0, 0.1666, 0.5], ["Se", "4i", 0.2501, 0, 0.7386], ["Se", "8j", 0.2439, 0.336, 0.74]], "relaxed_in": "r²SCAN+rVV10", "starting_structure": "a calculated one from the Alexandria database"}, "ground_state": {"method": "r²SCAN+rVV10", "program": "dft", "energy_above_hull_meV_per_atom": 8, "band_gap_eV": 0.0, "band_gap_with_spin_orbit_eV": 0.0, "magnetic_order": "ferromagnetic", "kind_of_order_is_decided_in_this_method": false}, "notes_on_the_results": {"notes": ["Both edges belong to the majority spin.", "The valence bands are as high at the zone-boundary point k = (0.5, 0.5, 0), to within 0.01 eV.", "HSE06's state is the lower of two that were found with the d or f orbitals filled differently, by 4 meV per atom.", "The remaining notes are on the crystal's structure and ground state.", "The magnetic order is undecided, since the lowest states are too close to rank with confidence.", "The ground state's Fermi level lies about 0.1 eV above a gap of about 0.3 eV, with 1 electron between them for every 12 atoms. DFT can miss strong correlation in the 5f bands of plutonium, so the real states at the Fermi level may be quite different."]}, "run_times": {"this_property": ["HSE06 single point with band energies (12 atoms, 60 k-points, bands at 12 k-points, spin-polarised): 14 min on 16 vCPUs (AMD EPYC).", "HSE06 single point with band energies, 2 runs (12 atoms, 60 k-points, spin-polarised): 30 min (bands at 7 k-points) and 53 min (bands at 12 k-points) on 32 vCPUs (Intel Xeon).", "PBEsol+U single point, 2 runs (12 atoms, 8 k-points, spin-polarised): 18 s to 1.9 min each on 4 vCPUs (Intel Xeon).", "PBEsol+U search for the lowest filling of the orbitals (12 atoms, 8 k-points, spin-polarised, light settings): 6.5 min on 4 vCPUs (Intel Xeon).", "Together these used 49 vCPU-hours."]}}